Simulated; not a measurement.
{"formula": "Tb2O2S", "space_group": "P-3m1", "property": "Seebeck coefficient against doping and temperature", "of": {"carriers": "electrons"}, "method": {"name": "Boltzmann equation at a constant relaxation time, on r²SCAN's bands with spin–orbit coupling", "program": "VASP 6.6.1 and BoltzTraP2 26.3.1", "known_error": "In our only tests with gaps over 1 eV in r²SCAN, on three oxides and TiCoSb, whose gaps reach 2.2 eV, it fell short of all 14 measured coefficients, typically by a third."}, "notes": ["The bands are VASP's, with its own PAW files, since our DFT code can't give spin–orbit coupling with the PAW files that we made to hold 4f in the core. So their gap without the coupling can differ from the ground state's.", "BoltzTraP2 interpolated the bands from 129 k-points that symmetry leaves distinct, and misses further points near the edges by about 1 meV.", "Each mass is that of one parabolic band with as many electrons and the same conductivity or Seebeck coefficient.", "The values without an axis are for grains of all orientations side by side.", "While one sign of carrier conducts, the coefficient depends on how the relaxation time changes with energy, and not on its length. The second set of values has scattering in proportion to the density of states, which in doped crystals missed measurements by more, nearly always falling short, and sometimes had the wrong sign.", "The highest power factor is sought among the dopings of 10¹⁷ to 10²¹ per cm³ that give the coefficient the carriers' own sign, and leave the Fermi level within 0.5 eV of the gap.", "Doping only moves the Fermi level in the static crystal's bands, which is crude at 10²¹ per cm³. Phonon drag and polarons are left out, and whether the crystal can be so doped or so heated isn't calculated.", "The remaining notes are on the crystal's structure and ground state.", "Tb is calculated as trivalent, with its 4f electrons held in the core, so their moment and levels are left out. Its PAW file is pslibrary's, regenerated with an added f projector that was set by agreement with VASP.", "Tb's filled 4f level can really lie above the anions' bands, and narrow the gap greatly.", "The gap in r²SCAN is usually too narrow, unless a real 4f level lies inside it."], "structure": {"cell": {"a": 3.812, "c": 6.618}, "sites": [["Tb", "2d", "1/3", "2/3", 0.2827], ["O", "2d", "1/3", "2/3", 0.6289], ["S", "1a", 0, 0, 0]], "relaxed_in": "r²SCAN", "starting_structure": "a calculated one from the Materials Project"}, "values": {"net_doping_per_cm3": [1e+18, 1e+19, 1e+20, 1e+21], "seebeck_coefficient_microvolt_per_K": {"300 K": [-497, -301, -126, -35], "600 K": [-589, -392, -203, -72], "900 K": [-647, -450, -257, -106]}, "seebeck_coefficient_with_scattering_by_density_of_states_microvolt_per_K": {"300 K": [-446, -252, -89, -6], "600 K": [-535, -338, -153, -20], "900 K": [-586, -388, -196, -38]}, "seebeck_coefficient_by_axis_microvolt_per_K": {"a": {"300 K": [-497, -301, -126, -34], "600 K": [-588, -390, -201, -68], "900 K": [-644, -446, -254, -100]}, "c": {"300 K": [-498, -303, -128, -39], "600 K": [-593, -396, -208, -80], "900 K": [-656, -458, -266, -120]}}, "conductivity_over_relaxation_time_1e18_per_ohm_m_s": {"300 K": [0.043, 0.42, 4.1, 34], "600 K": [0.04, 0.4, 3.9, 33], "900 K": [0.038, 0.38, 3.7, 31]}, "conductivity_over_relaxation_time_by_axis_1e18_per_ohm_m_s": {"a": {"300 K": [0.047, 0.47, 4.5, 36], "600 K": [0.044, 0.44, 4.3, 35], "900 K": [0.041, 0.41, 4.0, 33]}, "c": {"300 K": [0.034, 0.34, 3.3, 30], "600 K": [0.033, 0.33, 3.2, 29], "900 K": [0.032, 0.32, 3.1, 29]}}, "fermi_level_above_the_conduction_band_bottom_eV": {"300 K": [-0.08, -0.02, 0.07, 0.31], "600 K": [-0.23, -0.1, 0.03, 0.3], "900 K": [-0.39, -0.21, -0.02, 0.27]}, "conductivity_mass_in_electron_masses": {"300 K": [0.66, 0.66, 0.68, 0.83], "600 K": [0.7, 0.7, 0.72, 0.86], "900 K": [0.75, 0.75, 0.76, 0.9]}, "seebeck_mass_in_electron_masses": {"300 K": [1.0, 1.0, 1.0, 1.2], "600 K": [1.1, 1.1, 1.1, 1.2], "900 K": [1.1, 1.1, 1.1, 1.3]}, "highest_power_factor_over_relaxation_time_1e10_W_per_m_K2_s": {"300 K": 6.6, "600 K": 18, "900 K": 35}, "doping_at_that_power_factor_per_cm3": {"300 K": 9e+19, "600 K": 3e+20, "900 K": 9e+20}, "seebeck_coefficient_at_that_power_factor_microvolt_per_K": {"300 K": -136, "600 K": -131, "900 K": -111}, "gap_of_these_bands_eV": 3.3}, "ground_state": {"method": "r²SCAN", "program": "our DFT code", "energy_above_hull_meV_per_atom": 0, "magnetic_order_without_4f_moments": "none"}, "notes_on_the_results": {"notes": ["The bands have a gap of 3.30 eV, against a gap of 3.36 eV without spin–orbit coupling. The 4f electrons of Tb are held in the core. That leaves out their moments, which would scatter the carriers, and their levels, which may lie in the gap and trap them.", "Within 0.3 eV of their bottom, the conduction bands have minima at K (2 valleys). Valleys with a barrier of under 15 meV between them count as one."]}, "run_times": {"this_property": ["VASP, r²SCAN single point, 2 runs (5 atoms): 15 s (75 k-points, light settings) and 32 s (288 k-points) on 4 vCPUs (Intel Xeon).", "VASP, r²SCAN single point with band energies (5 atoms, 144 k-points, bands at 155 k-points): 71 s on 4 vCPUs (Intel Xeon).", "VASP, r²SCAN+SOC single point with band energies, 2 runs (5 atoms, 144 k-points): 2.6 min (bands at 96 k-points) and 3.1 min (bands at 69 k-points) on 16 vCPUs.", "BoltzTraP2, band interpolation and Boltzmann transport (5 atoms, 4 bands, 129 irreducible k-points): 3 s on 4 vCPUs (AMD EPYC).", "BoltzTraP2, band interpolation and search for valleys (5 atoms, 4 bands, 129 irreducible k-points): 2 s on 4 vCPUs (AMD EPYC).", "Together these used 1.7 vCPU-hours."]}}